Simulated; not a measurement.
{"series": "A free film of monoclinic (P2₁/c) HfO2 with (-111) faces, 6 layers of cations thick, at its crystal's own lattice, with both faces ended alike, doped with 1 × (2 Al for Hf and 1 O vacancy) in the cell", "what_changes": "the ending", "about": "These values are gathered from the members' own records, and the series may have further members that aren't given here. A pair of members is compared in the methods that have both. The methods disagree on it if two put it in opposite orders, each by more than any stated margin, and it's otherwise too close to tell if one is within that margin. Signs are counted likewise. A percentage is null where the mean size is within the margin. Agreement between methods doesn't show that they're right.", "quantities": [{"quantity": "the segregation energy from the middle to the top layer, in eV for each atom of the first-named dopant", "methods_and_checks": ["Single points, in VASP unless another code is named, on r²SCAN+rVV10 structures that the learned potential PET-MAD searched, at 0 K with static nuclei. One-shot HSE06 is HSE06's energy and levels on r²SCAN+rVV10's orbitals, without self-consistency. Each member is in the lowest form that was found to keep its phase and its dopants' depth, and their sites in those needn't be alike. r²SCAN+rVV10's segregation energies, against 4 estimated from annealed surfaces (Y in ZrO2 and Al2O3, Ca in MgO and Mg in Al2O3): 143% off on average (our mark is 50%), and 3 are too large in size; 4 of 4 have the right sign. This missed our marks. Their trends across dopants, and the solution energies, are unchecked. A search with twice the effort, from another seed, found a lower form, by over 0.05 eV a cell, in 3 of 35 of the dopants' depths that keep their phase. The largest gain was 1.05 eV a cell, or 70% of their mean solution energy."], "members": [{"member": "bare", "note": "Its record lists doubts. With the dopants in the second layer, the O vacancy has ended at or partly at the top face, so the values there include its own segregation.", "r²SCAN+rVV10": -0.756, "r²SCAN": -0.695, "PBEsol": -0.608, "LDA": -0.643, "one-shot HSE06": -0.643}, {"member": "2 × (H2O taken up) on each face", "note": "Its record lists doubts.", "r²SCAN+rVV10": -1.175, "r²SCAN": -1.113, "PBEsol": -1.009, "LDA": -1.12, "one-shot HSE06": -1.091}], "agreement": {"margin": 0.03, "all methods": {"on_each_member's_sign": {"agree": 2, "disagree": 0}, "on_each_pair's_order": {"agree": 1, "disagree": 0}}, "r²SCAN against r²SCAN+rVV10": {"on_each_member's_sign": {"agree": 2, "disagree": 0}, "on_each_pair's_order": {"agree": 1, "disagree": 0}, "mean_difference": 0.0615, "mean_absolute_difference_as_percent_of_the_mean_size": 6.4, "mean_absolute_difference_in_changes_between_members_as_percent_of_their_mean_size": 0.2}, "PBEsol against r²SCAN+rVV10": {"on_each_member's_sign": {"agree": 2, "disagree": 0}, "on_each_pair's_order": {"agree": 1, "disagree": 0}, "mean_difference": 0.157, "mean_absolute_difference_as_percent_of_the_mean_size": 16.3, "mean_absolute_difference_in_changes_between_members_as_percent_of_their_mean_size": 4.3}, "LDA against r²SCAN+rVV10": {"on_each_member's_sign": {"agree": 2, "disagree": 0}, "on_each_pair's_order": {"agree": 1, "disagree": 0}, "mean_difference": 0.084, "mean_absolute_difference_as_percent_of_the_mean_size": 8.7, "mean_absolute_difference_in_changes_between_members_as_percent_of_their_mean_size": 13.8}, "one-shot HSE06 against r²SCAN+rVV10": {"on_each_member's_sign": {"agree": 2, "disagree": 0}, "on_each_pair's_order": {"agree": 1, "disagree": 0}, "mean_difference": 0.0985, "mean_absolute_difference_as_percent_of_the_mean_size": 10.2, "mean_absolute_difference_in_changes_between_members_as_percent_of_their_mean_size": 6.9}}}, {"quantity": "the segregation energy from the middle to the second layer, in eV for each atom of the first-named dopant", "methods_and_checks": ["Single points, in VASP unless another code is named, on r²SCAN+rVV10 structures that the learned potential PET-MAD searched, at 0 K with static nuclei. One-shot HSE06 is HSE06's energy and levels on r²SCAN+rVV10's orbitals, without self-consistency. Each member is in the lowest form that was found to keep its phase and its dopants' depth, and their sites in those needn't be alike. r²SCAN+rVV10's segregation energies, against 4 estimated from annealed surfaces (Y in ZrO2 and Al2O3, Ca in MgO and Mg in Al2O3): 143% off on average (our mark is 50%), and 3 are too large in size; 4 of 4 have the right sign. This missed our marks. Their trends across dopants, and the solution energies, are unchecked. A search with twice the effort, from another seed, found a lower form, by over 0.05 eV a cell, in 3 of 35 of the dopants' depths that keep their phase. The largest gain was 1.05 eV a cell, or 70% of their mean solution energy."], "members": [{"member": "bare", "note": "Its record lists doubts. With the dopants in the second layer, the O vacancy has ended at or partly at the top face, so the values there include its own segregation.", "r²SCAN+rVV10": -0.429, "r²SCAN": -0.35, "PBEsol": -0.36, "LDA": -0.462, "one-shot HSE06": -0.304}, {"member": "2 × (H2O taken up) on each face", "note": "Its record lists doubts.", "r²SCAN+rVV10": -0.397, "r²SCAN": -0.344, "PBEsol": -0.363, "LDA": -0.437, "one-shot HSE06": -0.323}], "agreement": {"margin": 0.03, "all methods": {"on_each_member's_sign": {"agree": 2, "disagree": 0}, "on_each_pair's_order": {"agree": 0, "disagree": 0, "too_close_to_tell": 1}}, "r²SCAN against r²SCAN+rVV10": {"on_each_member's_sign": {"agree": 2, "disagree": 0}, "on_each_pair's_order": {"agree": 0, "disagree": 0, "too_close_to_tell": 1}, "mean_difference": 0.066, "mean_absolute_difference_as_percent_of_the_mean_size": 16.0, "mean_absolute_difference_in_changes_between_members_as_percent_of_their_mean_size": 81.2}, "PBEsol against r²SCAN+rVV10": {"on_each_member's_sign": {"agree": 2, "disagree": 0}, "on_each_pair's_order": {"agree": 0, "disagree": 0, "too_close_to_tell": 1}, "mean_difference": 0.0515, "mean_absolute_difference_as_percent_of_the_mean_size": 12.5, "mean_absolute_difference_in_changes_between_members_as_percent_of_their_mean_size": 109.4}, "LDA against r²SCAN+rVV10": {"on_each_member's_sign": {"agree": 2, "disagree": 0}, "on_each_pair's_order": {"agree": 0, "disagree": 0, "too_close_to_tell": 1}, "mean_difference": -0.0365, "mean_absolute_difference_as_percent_of_the_mean_size": 8.8, "mean_absolute_difference_in_changes_between_members_as_percent_of_their_mean_size": 21.9}, "one-shot HSE06 against r²SCAN+rVV10": {"on_each_member's_sign": {"agree": 2, "disagree": 0}, "on_each_pair's_order": {"agree": 0, "disagree": 0, "too_close_to_tell": 1}, "mean_difference": 0.0995, "mean_absolute_difference_as_percent_of_the_mean_size": 24.1, "mean_absolute_difference_in_changes_between_members_as_percent_of_their_mean_size": 159.4}}}, {"quantity": "the segregation energy from the second to the top layer, in eV for each atom of the first-named dopant", "methods_and_checks": ["Single points, in VASP unless another code is named, on r²SCAN+rVV10 structures that the learned potential PET-MAD searched, at 0 K with static nuclei. One-shot HSE06 is HSE06's energy and levels on r²SCAN+rVV10's orbitals, without self-consistency. Each member is in the lowest form that was found to keep its phase and its dopants' depth, and their sites in those needn't be alike. r²SCAN+rVV10's segregation energies, against 4 estimated from annealed surfaces (Y in ZrO2 and Al2O3, Ca in MgO and Mg in Al2O3): 143% off on average (our mark is 50%), and 3 are too large in size; 4 of 4 have the right sign. This missed our marks. Their trends across dopants, and the solution energies, are unchecked. A search with twice the effort, from another seed, found a lower form, by over 0.05 eV a cell, in 3 of 35 of the dopants' depths that keep their phase. The largest gain was 1.05 eV a cell, or 70% of their mean solution energy."], "members": [{"member": "bare", "note": "Its record lists doubts. With the dopants in the second layer, the O vacancy has ended at or partly at the top face, so the values there include its own segregation.", "r²SCAN+rVV10": -0.327, "r²SCAN": -0.345, "PBEsol": -0.248, "LDA": -0.181, "one-shot HSE06": -0.339}, {"member": "2 × (H2O taken up) on each face", "note": "Its record lists doubts.", "r²SCAN+rVV10": -0.777, "r²SCAN": -0.768, "PBEsol": -0.646, "LDA": -0.683, "one-shot HSE06": -0.768}], "agreement": {"margin": 0.03, "all methods": {"on_each_member's_sign": {"agree": 2, "disagree": 0}, "on_each_pair's_order": {"agree": 1, "disagree": 0}}, "r²SCAN against r²SCAN+rVV10": {"on_each_member's_sign": {"agree": 2, "disagree": 0}, "on_each_pair's_order": {"agree": 1, "disagree": 0}, "mean_difference": -0.0045, "mean_absolute_difference_as_percent_of_the_mean_size": 2.4, "mean_absolute_difference_in_changes_between_members_as_percent_of_their_mean_size": 6.0}, "PBEsol against r²SCAN+rVV10": {"on_each_member's_sign": {"agree": 2, "disagree": 0}, "on_each_pair's_order": {"agree": 1, "disagree": 0}, "mean_difference": 0.105, "mean_absolute_difference_as_percent_of_the_mean_size": 19.0, "mean_absolute_difference_in_changes_between_members_as_percent_of_their_mean_size": 11.6}, "LDA against r²SCAN+rVV10": {"on_each_member's_sign": {"agree": 2, "disagree": 0}, "on_each_pair's_order": {"agree": 1, "disagree": 0}, "mean_difference": 0.12, "mean_absolute_difference_as_percent_of_the_mean_size": 21.7, "mean_absolute_difference_in_changes_between_members_as_percent_of_their_mean_size": 11.6}, "one-shot HSE06 against r²SCAN+rVV10": {"on_each_member's_sign": {"agree": 2, "disagree": 0}, "on_each_pair's_order": {"agree": 1, "disagree": 0}, "mean_difference": -0.0015, "mean_absolute_difference_as_percent_of_the_mean_size": 1.9, "mean_absolute_difference_in_changes_between_members_as_percent_of_their_mean_size": 4.7}}}, {"quantity": "the solution energy in the middle, against the dopants' and the host's own compounds, in eV for each atom of the first-named dopant", "methods_and_checks": ["Single points, in VASP unless another code is named, on r²SCAN+rVV10 structures that the learned potential PET-MAD searched, at 0 K with static nuclei. One-shot HSE06 is HSE06's energy and levels on r²SCAN+rVV10's orbitals, without self-consistency. Each member is in the lowest form that was found to keep its phase and its dopants' depth, and their sites in those needn't be alike. r²SCAN+rVV10's segregation energies, against 4 estimated from annealed surfaces (Y in ZrO2 and Al2O3, Ca in MgO and Mg in Al2O3): 143% off on average (our mark is 50%), and 3 are too large in size; 4 of 4 have the right sign. This missed our marks. Their trends across dopants, and the solution energies, are unchecked. A search with twice the effort, from another seed, found a lower form, by over 0.05 eV a cell, in 3 of 35 of the dopants' depths that keep their phase. The largest gain was 1.05 eV a cell, or 70% of their mean solution energy."], "members": [{"member": "bare", "note": "Its record lists doubts. With the dopants in the second layer, the O vacancy has ended at or partly at the top face, so the values there include its own segregation.", "r²SCAN+rVV10": 1.618, "r²SCAN": 1.524, "PBEsol": 1.47, "LDA": 1.601, "one-shot HSE06": 1.458}, {"member": "2 × (H2O taken up) on each face", "note": "Its record lists doubts.", "r²SCAN+rVV10": 1.584, "r²SCAN": 1.493, "PBEsol": 1.431, "LDA": 1.564, "one-shot HSE06": 1.438}], "agreement": {"margin": 0.03, "all methods": {"on_each_member's_sign": {"agree": 2, "disagree": 0}, "on_each_pair's_order": {"agree": 0, "disagree": 0, "too_close_to_tell": 1}}, "r²SCAN against r²SCAN+rVV10": {"on_each_member's_sign": {"agree": 2, "disagree": 0}, "on_each_pair's_order": {"agree": 1, "disagree": 0}, "mean_difference": -0.0925, "mean_absolute_difference_as_percent_of_the_mean_size": 5.8, "mean_absolute_difference_in_changes_between_members_as_percent_of_their_mean_size": 8.8}, "PBEsol against r²SCAN+rVV10": {"on_each_member's_sign": {"agree": 2, "disagree": 0}, "on_each_pair's_order": {"agree": 1, "disagree": 0}, "mean_difference": -0.151, "mean_absolute_difference_as_percent_of_the_mean_size": 9.4, "mean_absolute_difference_in_changes_between_members_as_percent_of_their_mean_size": 14.7}, "LDA against r²SCAN+rVV10": {"on_each_member's_sign": {"agree": 2, "disagree": 0}, "on_each_pair's_order": {"agree": 1, "disagree": 0}, "mean_difference": -0.0185, "mean_absolute_difference_as_percent_of_the_mean_size": 1.2, "mean_absolute_difference_in_changes_between_members_as_percent_of_their_mean_size": 8.8}, "one-shot HSE06 against r²SCAN+rVV10": {"on_each_member's_sign": {"agree": 2, "disagree": 0}, "on_each_pair's_order": {"agree": 0, "disagree": 0, "too_close_to_tell": 1}, "mean_difference": -0.153, "mean_absolute_difference_as_percent_of_the_mean_size": 9.6, "mean_absolute_difference_in_changes_between_members_as_percent_of_their_mean_size": 41.2}}}, {"quantity": "the solution energy in the top layer, against the dopants' and the host's own compounds, in eV for each atom of the first-named dopant", "methods_and_checks": ["Single points, in VASP unless another code is named, on r²SCAN+rVV10 structures that the learned potential PET-MAD searched, at 0 K with static nuclei. One-shot HSE06 is HSE06's energy and levels on r²SCAN+rVV10's orbitals, without self-consistency. Each member is in the lowest form that was found to keep its phase and its dopants' depth, and their sites in those needn't be alike. r²SCAN+rVV10's segregation energies, against 4 estimated from annealed surfaces (Y in ZrO2 and Al2O3, Ca in MgO and Mg in Al2O3): 143% off on average (our mark is 50%), and 3 are too large in size; 4 of 4 have the right sign. This missed our marks. Their trends across dopants, and the solution energies, are unchecked. A search with twice the effort, from another seed, found a lower form, by over 0.05 eV a cell, in 3 of 35 of the dopants' depths that keep their phase. The largest gain was 1.05 eV a cell, or 70% of their mean solution energy."], "members": [{"member": "bare", "note": "Its record lists doubts. With the dopants in the second layer, the O vacancy has ended at or partly at the top face, so the values there include its own segregation.", "r²SCAN+rVV10": 0.862, "r²SCAN": 0.83, "PBEsol": 0.862, "LDA": 0.958, "one-shot HSE06": 0.815}, {"member": "2 × (H2O taken up) on each face", "note": "Its record lists doubts.", "r²SCAN+rVV10": 0.409, "r²SCAN": 0.381, "PBEsol": 0.422, "LDA": 0.445, "one-shot HSE06": 0.347}], "agreement": {"margin": 0.03, "all methods": {"on_each_member's_sign": {"agree": 2, "disagree": 0}, "on_each_pair's_order": {"agree": 1, "disagree": 0}}, "r²SCAN against r²SCAN+rVV10": {"on_each_member's_sign": {"agree": 2, "disagree": 0}, "on_each_pair's_order": {"agree": 1, "disagree": 0}, "mean_difference": -0.03, "mean_absolute_difference_as_percent_of_the_mean_size": 4.7, "mean_absolute_difference_in_changes_between_members_as_percent_of_their_mean_size": 0.9}, "PBEsol against r²SCAN+rVV10": {"on_each_member's_sign": {"agree": 2, "disagree": 0}, "on_each_pair's_order": {"agree": 1, "disagree": 0}, "mean_difference": 0.0065, "mean_absolute_difference_as_percent_of_the_mean_size": 1.0, "mean_absolute_difference_in_changes_between_members_as_percent_of_their_mean_size": 2.9}, "LDA against r²SCAN+rVV10": {"on_each_member's_sign": {"agree": 2, "disagree": 0}, "on_each_pair's_order": {"agree": 1, "disagree": 0}, "mean_difference": 0.066, "mean_absolute_difference_as_percent_of_the_mean_size": 10.4, "mean_absolute_difference_in_changes_between_members_as_percent_of_their_mean_size": 13.2}, "one-shot HSE06 against r²SCAN+rVV10": {"on_each_member's_sign": {"agree": 2, "disagree": 0}, "on_each_pair's_order": {"agree": 1, "disagree": 0}, "mean_difference": -0.0545, "mean_absolute_difference_as_percent_of_the_mean_size": 8.6, "mean_absolute_difference_in_changes_between_members_as_percent_of_their_mean_size": 3.3}}}, {"quantity": "the change in the top's vacuum level over the bottom's, with the dopants in the top layer, in eV", "methods_and_checks": [{"for": ["bare"], "about": "Single points, in VASP unless another code is named, on r²SCAN+rVV10 structures that the learned potential PET-MAD searched, at 0 K with static nuclei. One-shot HSE06 is HSE06's energy and levels on r²SCAN+rVV10's orbitals, without self-consistency. Each member is in the lowest form that was found to keep its phase and its dopants' depth, and their sites in those needn't be alike. It hasn't been checked against measurements. A search with twice the effort, from another seed, found a lower form, by over 0.05 eV a cell, in 3 of 35 of the dopants' depths that keep their phase. The largest gain was 1.05 eV a cell, or 70% of their mean solution energy. A doped film often has several nearly tied forms, and which is lowest can change the vacuum's step by 1 eV, or as much as its whole size."}, {"for": ["2 × (H2O taken up) on each face"], "about": "Single points, in VASP unless another code is named, on r²SCAN+rVV10 structures that the learned potential PET-MAD searched, at 0 K with static nuclei. One-shot HSE06 is HSE06's energy and levels on r²SCAN+rVV10's orbitals, without self-consistency. Each member is in the lowest form that was found to keep its phase and its dopants' depth, and their sites in those needn't be alike. It hasn't been checked against measurements. A search with twice the effort, from another seed, found a lower form, by over 0.05 eV a cell, in 3 of 35 of the dopants' depths that keep their phase. The largest gain was 1.05 eV a cell, or 70% of their mean solution energy. With hydrogen on the faces, the levels depend on which of several nearly tied arrangements is lowest. In 33 of our first 94 watered films with several forms, those within 0.1 eV of each other differed by over 0.5 eV in the vacuum's step, and by up to 1.9 eV, or 30% of an ionisation energy. A doped film often has several nearly tied forms, and which is lowest can change the vacuum's step by 1 eV, or as much as its whole size."}], "members": [{"member": "bare", "note": "Its record lists doubts. With the dopants in the second layer, the O vacancy has ended at or partly at the top face, so the values there include its own segregation.", "r²SCAN+rVV10": 0.17, "r²SCAN": 0.18, "PBEsol": 0.16, "LDA": 0.15}, {"member": "2 × (H2O taken up) on each face", "note": "Its record lists doubts.", "r²SCAN+rVV10": -0.82, "r²SCAN": -0.82, "PBEsol": -0.78, "LDA": -0.8}], "agreement": {"margin": 0.05, "all methods": {"on_each_member's_sign": {"agree": 2, "disagree": 0}, "on_each_pair's_order": {"agree": 1, "disagree": 0}}, "r²SCAN against r²SCAN+rVV10": {"on_each_member's_sign": {"agree": 2, "disagree": 0}, "on_each_pair's_order": {"agree": 1, "disagree": 0}, "mean_difference": 0.005, "mean_absolute_difference_as_percent_of_the_mean_size": 1.0, "mean_absolute_difference_in_changes_between_members_as_percent_of_their_mean_size": 1.0}, "PBEsol against r²SCAN+rVV10": {"on_each_member's_sign": {"agree": 2, "disagree": 0}, "on_each_pair's_order": {"agree": 1, "disagree": 0}, "mean_difference": 0.015, "mean_absolute_difference_as_percent_of_the_mean_size": 5.1, "mean_absolute_difference_in_changes_between_members_as_percent_of_their_mean_size": 5.1}, "LDA against r²SCAN+rVV10": {"on_each_member's_sign": {"agree": 2, "disagree": 0}, "on_each_pair's_order": {"agree": 1, "disagree": 0}, "mean_difference": 0.0, "mean_absolute_difference_as_percent_of_the_mean_size": 4.0, "mean_absolute_difference_in_changes_between_members_as_percent_of_their_mean_size": 4.0}}}]}